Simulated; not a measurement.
{"material": "amorphous Ge₀.₇Ta₀.₃O₂.₁₅ on Ge", "family": "amorphous insulators on silicon, germanium and other cubic channels", "design": {"channel": "Ge", "host": "Ge", "guest": "Ta", "share": 0.3, "nitrogen": 0}, "what": "one cell of amorphous Ge₀.₇Ta₀.₃O₂.₁₅", "formula": "Ta10Ge24O73", "method": "Quenched from the melt with the learned potential PET-MAD, which also gave the vibrations, and relaxed with its cell in r²SCAN (our DFT code). The gap with vibrations is from one snapshot, so its difference from the gap at rest is noisy. A gap is at Γ. It passes over one filled level for every 20 anions, and up to as many empty ones that are spread over fewer than ten atoms. The optical permittivity is from r²SCAN in VASP.", "check_against_measurements": {"summary": "This method failed its check, against internal photoemission from one group on 12 channels and photoemission from seven groups on silicon. Between channels, a change in the insulator's conduction edge over the channel's valence edge was 0.68 eV off (root mean square), where 0.5 was allowed and predicting no change gives 0.70. A change of insulator was 0.69 eV off for electrons, against 0.64, and 0.87 for holes, against 0.92. Without silica, both were about twice as far off as predicting no change. Against internal photoemission, the conduction edges of insulators other than silica lay 0.5 eV too low on silicon, on average, and 0.5 eV too high on germanium. Barriers for holes were 0.7 eV too high on average, and Al₂O₃'s and HfO₂'s on silicon 0.9 to 2.3 eV too high. Nine of the alloy channels weren't compared, SiGe among them. The channel's gap, which the barrier for electrons subtracts, is unchecked, as are the density, the permittivity and the bonds.", "properties": {}}, "caveats": ["By our own rule, a cell is partly crystallised if its cations' strongest Bragg peak is over half a perfect crystal's. Glassy ones have 0.15 to 0.4 of it, and some lie between.", "The hybrid's gaps of these glasses can miss those of real films by about 2 eV either way. Silica's is 9.9 eV against a measured 8.9 (Afanas'ev and Stesmans, 2000)."], "quench_ps": 14.4, "partly_crystallised": false, "density_g_cm3": 4.361, "optical_permittivity_zz": 2.76, "gap_ev": {"r2scan": 3.949, "hse06": 5.106, "dielectric_dependent_pbe0": 7.034, "dielectric_dependent_pbe0_with_vibrations": 6.94}, "cations": {"Ge": {"anions_around": 4.042, "median_bond_angstrom": 1.747}, "Ta": {"anions_around": 5.3, "median_bond_angstrom": 1.938}}, "largest_force_left_ev_angstrom": 0.029, "structure_from_learned_potential": {"lattice_angstrom": [[12.189, 0.0, 0.0], [0.0, 12.189, 0.0], [0.0, 0.0, 12.189]], "sites_fractional": [["Ge", 0.0084, 0.066, 0.2787], ["O", 0.7131, 0.7657, 0.1248], ["O", 0.1188, 0.7633, 0.256], ["Ge", 0.6401, 0.2475, 0.406], ["O", 0.462, 0.7961, 0.7425], ["O", 0.2894, 0.6752, 0.1374], ["O", 0.1296, 0.0829, 0.6745], ["O", 0.7035, 0.1563, 0.8858], ["O", 0.6638, 0.6719, 0.779], ["O", 0.3246, 0.1164, 0.5029], ["O", 0.8474, 0.6934, 0.893], ["O", 0.9621, 0.9341, 0.2448], ["O", 0.7316, 0.9165, 0.5212], ["O", 0.2869, 0.5313, 0.5687], ["Ta", 0.1764, 0.859, 0.9263], ["Ge", 0.0312, 0.837, 0.1662], ["O", 0.7222, 0.9419, 0.9647], ["O", 0.7375, 0.1859, 0.4901], ["Ge", 0.3621, 0.5391, 0.4461], ["Ge", 0.6594, 0.6355, 0.1528], ["O", 0.9341, 0.5639, 0.4347], ["Ge", 0.3367, 0.4762, 0.9673], ["Ge", 0.827, 0.2544, 0.5812], ["O", 0.563, 0.8582, 0.3667], ["O", 0.1521, 0.0758, 0.2606], ["O", 0.4302, 0.2162, 0.1615], ["O", 0.7832, 0.9892, 0.7427], ["Ta", 0.3544, 0.3437, 0.2225], ["O", 0.8727, 0.3764, 0.5277], ["O", 0.508, 0.3898, 0.2491], ["O", 0.9695, 0.1039, 0.4102], ["O", 0.6937, 0.6049, 0.2902], ["Ge", 0.8068, 0.6648, 0.7596], ["Ge", 0.5621, 0.2727, 0.1788], ["O", 0.3503, 0.4122, 0.8363], ["Ta", 0.0958, 0.4666, 0.0948], ["O", 0.9886, 0.5439, 0.0063], ["O", 0.277, 0.8906, 0.3519], ["O", 0.7841, 0.372, 0.9162], ["Ta", 0.2669, 0.0502, 0.3656], ["Ge", 0.8192, 0.9025, 0.6341], ["O", 0.0363, 0.5436, 0.218], ["Ge", 0.7067, 0.2873, 0.8295], ["Ge", 0.6901, 0.0188, 0.8478], ["Ta", 0.0306, 0.0614, 0.5525], ["Ta", 0.463, 0.4208, 0.7356], ["O", 0.4166, 0.0366, 0.3045], ["Ge", 0.5969, 0.8699, 0.5041], ["O", 0.714, 0.5396, 0.0609], ["O", 0.1513, 0.0114, 0.4677], ["Ta", 0.4148, 0.7169, 0.0477], ["Ge", 0.0165, 0.4859, 0.3473], ["Ge", 0.9626, 0.68, 0.9762], ["O", 0.3147, 0.8115, 0.963], ["Ge", 0.4935, 0.9276, 0.2593], ["O", 0.9388, 0.751, 0.0998], ["O", 0.9494, 0.9378, 0.5877], ["O", 0.9767, 0.3482, 0.3206], ["O", 0.4259, 0.3388, 0.6179], ["O", 0.8674, 0.5469, 0.7068], ["O", 0.3899, 0.4033, 0.0734], ["O", 0.3521, 0.41, 0.3831], ["O", 0.406, 0.8277, 0.1956], ["O", 0.8409, 0.767, 0.6665], ["O", 0.4908, 0.5657, 0.6939], ["O", 0.5776, 0.354, 0.8104], ["O", 0.9373, 0.1731, 0.6146], ["O", 0.1184, 0.896, 0.0697], ["O", 0.1818, 0.8602, 0.7633], ["Ta", 0.6526, 0.5352, 0.4215], ["O", 0.5554, 0.0009, 0.8069], ["O", 0.1973, 0.4963, 0.9797], ["O", 0.5044, 0.5545, 0.4616], ["O", 0.6234, 0.3109, 0.0557], ["O", 0.8135, 0.3612, 0.1638], ["O", 0.6498, 0.2018, 0.2697], ["O", 0.2171, 0.317, 0.5482], ["O", 0.3184, 0.6534, 0.3718], ["O", 0.2144, 0.406, 0.1874], ["O", 0.5181, 0.6386, 0.1418], ["O", 0.0483, 0.4865, 0.6187], ["O", 0.1879, 0.0164, 0.8968], ["O", 0.0763, 0.739, 0.9136], ["O", 0.4072, 0.5999, 0.9454], ["O", 0.025, 0.3319, 0.0864], ["Ge", 0.7373, 0.3992, 0.0495], ["Ge", 0.164, 0.4512, 0.5459], ["O", 0.351, 0.0192, 0.7226], ["O", 0.5063, 0.2384, 0.4496], ["O", 0.5891, 0.7362, 0.5597], ["O", 0.5093, 0.956, 0.5772], ["Ge", 0.2121, 0.001, 0.7543], ["O", 0.7472, 0.5653, 0.5309], ["Ge", 0.9042, 0.51, 0.5698], ["Ge", 0.4665, 0.9387, 0.7138], ["Ta", 0.353, 0.263, 0.4827], ["Ge", 0.9355, 0.2939, 0.1946], ["O", 0.9329, 0.1528, 0.1914], ["O", 0.2994, 0.2253, 0.3312], ["O", 0.146, 0.4824, 0.4063], ["O", 0.5908, 0.9638, 0.1597], ["Ge", 0.5528, 0.6962, 0.6935], ["O", 0.6761, 0.3881, 0.4049], ["O", 0.7493, 0.2886, 0.6959], ["Ta", 0.2717, 0.7585, 0.2713], ["Ge", 0.6409, 0.8718, 0.0598], ["O", 0.5298, 0.8102, 0.9948]]}, "structure_after_r2scan": {"lattice_angstrom": [[12.291, 0.329, -0.076], [0.329, 12.264, -0.164], [-0.076, -0.164, 11.936]], "sites_fractional": [["Ge", 0.0147, 0.0814, 0.286], ["O", 0.7128, 0.7591, 0.1233], ["O", 0.1242, 0.7722, 0.258], ["Ge", 0.6423, 0.2568, 0.3998], ["O", 0.4585, 0.7916, 0.7185], ["O", 0.2955, 0.6658, 0.145], ["O", 0.1207, 0.0849, 0.6896], ["O", 0.6974, 0.145, 0.8755], ["O", 0.6721, 0.7044, 0.7672], ["O", 0.3337, 0.1221, 0.5047], ["O", 0.8439, 0.715, 0.8965], ["O", 0.97, 0.951, 0.2554], ["O", 0.7398, 0.8924, 0.5036], ["O", 0.2913, 0.5329, 0.5803], ["Ta", 0.1784, 0.8576, 0.9266], ["Ge", 0.0367, 0.8525, 0.1705], ["O", 0.7129, 0.929, 0.956], ["O", 0.7427, 0.1928, 0.4817], ["Ge", 0.3603, 0.5382, 0.4516], ["Ge", 0.6623, 0.6348, 0.1612], ["O", 0.9267, 0.5614, 0.4501], ["Ge", 0.3251, 0.4656, 0.9636], ["Ge", 0.8225, 0.2545, 0.5868], ["O", 0.5651, 0.8474, 0.3495], ["O", 0.1559, 0.0823, 0.2656], ["O", 0.4352, 0.2055, 0.1606], ["O", 0.775, 0.9727, 0.731], ["Ta", 0.3487, 0.3368, 0.2173], ["O", 0.8852, 0.3683, 0.5457], ["O", 0.4932, 0.3916, 0.2355], ["O", 0.9753, 0.1241, 0.4201], ["O", 0.6976, 0.6076, 0.302], ["Ge", 0.8134, 0.6746, 0.7598], ["Ge", 0.5575, 0.2712, 0.1694], ["O", 0.3367, 0.4211, 0.821], ["Ta", 0.0915, 0.4794, 0.099], ["O", 0.9857, 0.5645, 0.0121], ["O", 0.2833, 0.8927, 0.3606], ["O", 0.7795, 0.3577, 0.9156], ["Ta", 0.2705, 0.0513, 0.372], ["Ge", 0.8275, 0.8902, 0.6205], ["O", 0.0303, 0.5556, 0.228], ["Ge", 0.6955, 0.2785, 0.8298], ["Ge", 0.6832, 0.0075, 0.8382], ["Ta", 0.0281, 0.0613, 0.5606], ["Ta", 0.4615, 0.4264, 0.7361], ["O", 0.4143, 0.0335, 0.3018], ["Ge", 0.6049, 0.857, 0.4884], ["O", 0.7093, 0.5364, 0.0613], ["O", 0.1553, 0.0198, 0.4767], ["Ta", 0.4163, 0.7024, 0.0508], ["Ge", 0.0173, 0.4945, 0.3568], ["Ge", 0.9604, 0.6993, 0.9793], ["O", 0.3106, 0.7883, 0.9584], ["Ge", 0.488, 0.9224, 0.2482], ["O", 0.939, 0.7764, 0.1041], ["O", 0.9516, 0.9353, 0.576], ["O", 0.9848, 0.3582, 0.3232], ["O", 0.436, 0.3432, 0.6126], ["O", 0.8707, 0.5465, 0.7247], ["O", 0.3667, 0.3659, 0.0536], ["O", 0.349, 0.4104, 0.3835], ["O", 0.3973, 0.8266, 0.1887], ["O", 0.864, 0.7583, 0.6586], ["O", 0.5104, 0.5644, 0.7009], ["O", 0.565, 0.3493, 0.821], ["O", 0.922, 0.1611, 0.6314], ["O", 0.1239, 0.904, 0.0735], ["O", 0.1748, 0.863, 0.7614], ["Ta", 0.6508, 0.5438, 0.4346], ["O", 0.5475, 0.9933, 0.8011], ["O", 0.1907, 0.5089, 0.9819], ["O", 0.5006, 0.5477, 0.4692], ["O", 0.6202, 0.3131, 0.0496], ["O", 0.8111, 0.3629, 0.1677], ["O", 0.6546, 0.2103, 0.2605], ["O", 0.2253, 0.3232, 0.5533], ["O", 0.3181, 0.657, 0.3832], ["O", 0.2117, 0.4165, 0.1906], ["O", 0.5216, 0.6391, 0.1564], ["O", 0.052, 0.4868, 0.6323], ["O", 0.2088, 0.0117, 0.9043], ["O", 0.071, 0.7509, 0.9129], ["O", 0.4134, 0.5741, 0.9588], ["O", 0.022, 0.3484, 0.0839], ["Ge", 0.733, 0.3956, 0.05], ["Ge", 0.1689, 0.4575, 0.5579], ["O", 0.3445, 0.008, 0.7026], ["O", 0.5099, 0.2393, 0.4385], ["O", 0.5954, 0.7212, 0.5386], ["O", 0.5209, 0.9486, 0.5658], ["Ge", 0.2143, 0.9989, 0.757], ["O", 0.7447, 0.5525, 0.5517], ["Ge", 0.9063, 0.504, 0.5852], ["Ge", 0.4662, 0.9329, 0.6993], ["Ta", 0.3588, 0.2671, 0.4806], ["Ge", 0.9406, 0.306, 0.1944], ["O", 0.9456, 0.1655, 0.1895], ["O", 0.2992, 0.2267, 0.3286], ["O", 0.1461, 0.4954, 0.418], ["O", 0.5777, 0.9555, 0.1442], ["Ge", 0.5598, 0.693, 0.6803], ["O", 0.6707, 0.3965, 0.4024], ["O", 0.7284, 0.2912, 0.691], ["Ta", 0.2756, 0.7594, 0.2767], ["Ge", 0.635, 0.8578, 0.0479], ["O", 0.5278, 0.7876, 0.9881]]}, "run_times": ["r²SCAN and HSE06 on the channel's crystal in our DFT code (8 atoms): 44 s on 16 vCPUs (Intel Xeon).", "melt, quench and vibrations of the glass with PET-MAD, 6 runs (107 atoms): 1,189 to 2,142 s each on 4 vCPUs (AMD EPYC, Intel Xeon).", "r²SCAN relaxation of the glass in our DFT code, 6 runs (107 atoms): 182 to 937 s each on 16 vCPUs (AMD EPYC, Intel Xeon).", "levels of the glass in our DFT code, once with HSE06 and twice with dielectric-dependent PBE0, 6 runs (107 atoms): 372 to 772 s each on 16 vCPUs (AMD EPYC, Intel Xeon).", "melt and quench of the insulator on the channel with PET-MAD, 10 runs (230 atoms): 1,084 to 1,915 s each on 16 vCPUs (AMD EPYC).", "r²SCAN relaxation of the stack in our DFT code, 10 runs (230 atoms): 247 to 568 s each on 16 vCPUs (Intel Xeon)."]}